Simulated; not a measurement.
{"title": "Pd dissolved in β-W", "series": ["Guests in β-W, between the sites", "Guests in β-W, on the host's site", "Pd in elemental metals, between the sites", "Pd in elemental metals, on the host's site"], "method": "Plane-wave PAW DFT in our DFT code, in a neutral periodic cell of the ideal crystal, of fixed size, at 0 K, with no zero-point energy or spin–orbit coupling. The learned potential PET-OMat-S 1.0 proposed starting structures, and gives none of the values. r²SCAN relaxed them with quicker settings: a 2×2×2 k-mesh, a smearing of 0.2 eV, coarser grids, larger cores for a host's late metals, and plane waves that fade out around 390 eV. r²SCAN's energies are single points at those structures, on a 5×5×5 mesh (interpolated from a coarser one) with that cutoff at 390 eV and a search for lower electronic and magnetic states, and are extrapolated from a smearing of 0.1 eV to none. PBEsol, RPBE and optB86b-vdW gave single points on the coarse mesh, with spin only where r²SCAN has moments and with those structures stretched to each one's own lattice, and take r²SCAN's correction for the mesh.", "definitions": "A solution energy is that of putting one guest atom in the crystal, and is positive where that costs energy. The guest comes from face-centred cubic Pd. A removed host atom joins the host. A relaxation volume is by how much the defect would swell a free crystal, from the cell's pressure. The strain energy is roughly what that swelling would take off the solution energy, and hasn't been taken off. A route's highest saddle includes the making of any vacancy, and so is its activation energy in equilibrium, along its easiest direction. Routes and sites that aren't listed aren't compared, and may be lower.", "known_errors": "These solution energies haven't been checked against measurements. Fast diffusers' activation energies in Ti and Zr were on average 24% off the measured ones. That misses our mark for the values. In metals, solutes' activation energies by vacancies were on average 6% off the measured ones, and their differences 74%. That misses our mark for the differences. In tests, a final mesh 1.6 times as dense moved 9 solution energies by 0.03 eV on average (0.9% of their size, and 0.06 eV at most). Cells of twice the size moved 15 solution energies by 0.05 eV on average (1.4% of their size, and 0.19 eV at most). VASP in our DFT code's place moved 9 solution energies by 0.01 eV on average (0.3% of their size, and 0.03 eV at most).", "host": {"name": "β-W", "structure": "A15 (the β phase)", "space_group": "Pm-3n (223)", "r²SCAN lattice constants, Å": [5.054, 5.054, 5.054], "r²SCAN bulk modulus, GPa": 314, "supercell": "128 sites, at least 14.29 Å from their images"}, "sites": {"on the W site": {"solution energy, eV": {"r²SCAN": 0.65, "PBEsol": 0.4, "RPBE": 0.58, "optB86b-vdW": 0.48}, "agreement": "r²SCAN, PBEsol, RPBE and optB86b-vdW put it from 0.40 to 0.65 eV, a spread of 38% of r²SCAN's value.", "in r²SCAN": {"guest's nearest atoms' distances, Å": {"W": [2.82, 2.82, 2.82, 2.82, 2.82, 2.83, 2.83, 2.83, 2.83, 2.83, 2.83, 2.83]}, "guest's Bader charge, e": -1.04, "guest's Bader volume, Å³": 16.8, "guest's moment, μB": 0.0, "relaxation volume, Å³": -2.4, "those distances in the perfect crystal, Å": {"W": [2.83, 2.83, 2.83, 2.83, 2.83, 2.83, 2.83, 2.83, 2.83, 2.83, 2.83, 2.83]}, "guest's distance from the site, Å": 0.0, "largest move of a host atom, Å": 0.02, "strain energy of the fixed cell, eV": 0.0, "atoms around the guest (x y z from it, Å)": "W 2.52 -1.27 0.00; W -2.52 -1.27 0.00; W -1.27 0.00 2.53; W -2.52 1.27 0.00; W -1.27 0.00 -2.53; W 2.52 1.27 0.00; W 1.27 0.00 2.53; W 1.27 0.00 -2.53; W 0.00 -2.53 -1.27; W 0.00 -2.53 1.27; W 0.00 2.53 1.27; W 0.00 2.53 -1.27", "each Wyckoff site's energy over the lowest, with the quicker settings, eV": [["2a", 0.0], ["6c", 0.92]]}}, "added, as an interstitial": {"solution energy, eV": {"r²SCAN": 7.61, "PBEsol": 7.29, "RPBE": 7.12, "optB86b-vdW": 7.14}, "agreement": "r²SCAN, PBEsol, RPBE and optB86b-vdW put it from 7.12 to 7.61 eV, a spread of 6% of r²SCAN's value.", "in r²SCAN": {"form": "The guest lies off the sites, 1.78 Å from the nearest.", "guest's nearest atoms' distances, Å": {"W": [2.33, 2.33, 2.33, 2.43, 2.43]}, "guest's Bader charge, e": -1.11, "guest's Bader volume, Å³": 15.3, "guest's moment, μB": 0.0, "relaxation volume, Å³": 22.0, "atoms around the guest (x y z from it, Å)": "W -0.02 1.64 -1.65; W 1.64 -0.02 1.65; W -1.65 -1.65 0.00; W 1.39 -1.42 -1.41; W -1.42 1.39 1.41; W 2.52 1.25 -1.29; W 1.25 2.52 1.29; W -2.54 1.28 -1.26; W 1.28 -2.54 1.26; W -1.27 -1.30 -2.53; W -1.30 -1.27 2.53", "strain energy of the fixed cell, eV": 0.23}}}, "compared": {"lowest of these sites": {"r²SCAN": "W site", "PBEsol": "W site", "RPBE": "W site", "optB86b-vdW": "W site"}, "each route's highest saddle over the guest on its lowest site, eV": {"as an interstitial": {"r²SCAN": 7.38, "PBEsol": 7.29, "RPBE": 6.97, "optB86b-vdW": 7.08}, "by vacancies": {"r²SCAN": 6.76, "PBEsol": 6.68, "RPBE": 6.23, "optB86b-vdW": 6.43}}, "lowest of these routes": {"r²SCAN": "by vacancies", "PBEsol": "by vacancies", "RPBE": "by vacancies", "optB86b-vdW": "by vacancies"}}, "run_times": ["r²SCAN relaxation of the perfect supercell, in our DFT code (128 atoms): 149 s on 16 vCPUs (AMD EPYC).", "r²SCAN single points at the full cutoff, on the fine mesh with a search for lower electronic states, and on the coarse mesh, in our DFT code (128 atoms): 1,585 s on 16 vCPUs (AMD EPYC).", "single points in PBEsol, RPBE, optB86b-vdW, in our DFT code (128 atoms): 244 s on 8 vCPUs (AMD EPYC).", "relaxations of a reference crystal or molecule in each functional, in our DFT code, 6 runs (1 to 8 atoms): 4 to 27 s each on 8 vCPUs (AMD EPYC, Intel Xeon).", "a search for single sites' forms with the learned potential PET-OMat-S 1.0, which only proposes structures (128 atoms): 82 s on 4 vCPUs (AMD EPYC).", "r²SCAN relaxations of one site, in our DFT code (128 atoms): 600 s on 8 vCPUs (AMD EPYC 9755).", "r²SCAN single points at the full cutoff, on the fine mesh with a search for lower electronic states, and on the coarse mesh, in our DFT code, 4 runs (128 to 129 atoms): 39 to 49 s each on one H100.", "single points in PBEsol, RPBE, optB86b-vdW, in our DFT code, 2 runs (128 to 129 atoms): 18 to 28 s each on one H100.", "a search for forms and paths with the learned potential PET-OMat-S 1.0, which only proposes structures (129 atoms): 424 s on 8 vCPUs (Intel Xeon).", "a stretch of the search for the lowest path, which is many r²SCAN relaxations and elastic bands, in our DFT code (129 atoms): 202 s on one H100."]}